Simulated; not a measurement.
{"formula": "CaMn3Ge2", "space_group": "P6_3/mmc", "property": "magnetic moments under pressure", "method": {"name": "r²SCAN, from cells of slightly less and more volume with the shape and atoms relaxed, at 0 K", "program": "dft", "known_error": "In our tests of r²SCAN on three strongly magnetic metals, the net moment's fall with pressure was within 12% of the measured one in two of them, but three times too small in YFe₂, and in 29 crystals whose d ln m/d ln V was 1 or more, another meta-GGA found no magnetic order in half, and typically differed by a factor of two in the rest."}, "notes": ["r²SCAN can give V, Cr or Mn moments that are too large, or that the real metal lacks, and may then make it far too soft. In one test, on ten metals in which a third or more of the atoms were of those elements and had at least 1 μB, three bulk moduli were 24 to 43% below the measured ones, and the rest within 18%.", "The remaining notes are on the crystal's structure and ground state.", "r²SCAN can give a metal moments that are too large, or that the real one lacks, and can choose the wrong order.", "r²SCAN's large moments on Mn made several metals' volumes over 5% too large in our tests."], "values": {"log_moment_slope_with_log_volume": 0.55, "hydrostatic_bulk_modulus_GPa": 57.7}, "structure": {"cell": {"a": 4.267, "c": 14.163}, "sites": [["Ca", "2b", 0, 0, 0.25], ["Mn", "2a", 0, 0, 0], ["Mn", "4f", "1/3", "2/3", 0.0744], ["Ge", "4f", "1/3", "2/3", 0.6145]], "relaxed_in": "r²SCAN", "starting_structure": "a calculated one from the Alexandria database"}, "ground_state": {"method": "r²SCAN", "program": "dft", "energy_above_hull_meV_per_atom": 62, "magnetic_order": "ferrimagnetic"}, "notes_on_the_results": {"notes": ["With 2% less and more volume (steps of 0.02 in ln V), and the shape and atoms relaxed, in the same magnetic order, the pressure changes by +1.19 and −1.11 GPa, which is a bulk modulus of 57.7 GPa. Each 1% of volume changes a by 0.25% and c by 0.49%.", "The integral of the spin density's size, which is 2.05 μB per atom, changes by −1.13% when squeezed and by +1.06% when stretched, so d ln m/d ln V is 0.55. The net moment changes by −0.088 and +0.079 μB per formula unit."]}, "run_times": {"this_property": ["r²SCAN relaxation in a fixed cell, 5 runs (12 atoms, 576 k-points, spin-polarised): from 36 s to 56 s (both of those: 2 steps) on 16 vCPUs (Intel Xeon), summing to 3.8 min."]}}